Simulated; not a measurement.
{"formula": "AcMgZn2In", "space_group": "I-4m2", "property": "orbital make-up of the electronic states", "method": {"name": "r²SCAN, with Löwdin's projections of the states", "program": "our DFT code", "known_error": "In our tests on 61 crystals, our DFT code and VASP agreed within 0.05 eV on a centre and 1 point on a share nine times in ten, but another choice of orbitals often changes a share by 10 to 60% of itself, and typically moves a centre by 0.1 eV, or by 0.3 for an early metal's d and 0.7 for a metal's p."}, "notes": ["Our DFT code projects the states on free atoms' orbitals, made orthogonal by Löwdin's method, and our own script averages over energy, so counts and shares are approximate.", "A shell's centre is the mean energy of the middle 80% of its filled states, over all its element's atoms, and its marks are the means around their 10% and 90% points. Its count includes its share of the bonds, so a formally empty shell has one too.", "In our tests against measurement (in arXiv:1505.05245 and arXiv:2007.11150), r²SCAN put the d states of Zn and Cd 1.6 to 3.2 eV too high.", "Energies are from the Fermi level, and states are counted down to −12 eV, or −17 for Ac 6d, Zn 3d, In 5s and In 5p. A shell may have gaps between its marks, so its centre is a mean and needn't be a level. Weight in a distant band can pull a mark far out, and the centre too.", "Densities of states are of both spins, and are converged to about 5%, except beside narrow peaks and in dips. Those at the Fermi level are averaged over about 0.1 eV, so beside a steep edge they take in its tail.", "The rest of the states lies in shells that aren't named, such as most elements' outer s, or in no orbital, as between the atoms. Most metals' empty p shells aren't projected on, so their neighbours' counts and shares take in part of that weight.", "The d shell of Ac is wide enough to take in part of the neighbours' states, so its weight in the filled states and at the Fermi level can be too high.", "The f shell of Ac is empty in the free atom, so its count is mixed in from other states, and its weight in the filled states and at the Fermi level depends much on the projection.", "These states are calculated without spin–orbit coupling, which would split In 5p."], "structure": {"cell": {"a": 4.517, "c": 11.639}, "sites": [["Ac", "2a", 0, 0, 0], ["Mg", "2c", 0, 0.5, 0.25], ["Zn", "4e", 0, 0, 0.3922], ["In", "2d", 0, 0.5, 0.75]], "relaxed_in": "r²SCAN", "starting_structure": "a calculated one from the Alexandria database"}, "values": {"filled_shells": {"Ac 6d": {"electrons_per_atom": 2.8, "centre_eV": -1.89, "lower_mark_eV": -5.9, "upper_mark_eV": -0.2}, "Ac 5f": {"electrons_per_atom": 0.4, "centre_eV": -2.23, "lower_mark_eV": -6.0, "upper_mark_eV": -0.3}, "Zn 3d": {"electrons_per_atom": 9.9, "centre_eV": -7.26, "lower_mark_eV": -7.6, "upper_mark_eV": -7.0}, "In 5s": {"electrons_per_atom": 1.4, "centre_eV": -5.61, "lower_mark_eV": -7.8, "upper_mark_eV": -2.3}, "In 5p": {"electrons_per_atom": 3.1, "centre_eV": -2.24, "lower_mark_eV": -5.9, "upper_mark_eV": -0.4}}, "states_at_the_fermi_level_per_eV_per_atom": 0.48, "mean_states_per_eV_per_atom_in_ranges_from_the_fermi_level": {"−1.5 to 0 eV": 0.58, "−0.3 to 0 eV": 0.56, "0 to 0.3 eV": 0.44, "0 to 1.5 eV": 0.31}, "shares_at_the_fermi_level_percent": {"Ac 6d": 51, "In 5p": 16, "Ac 5f": 5, "Zn 3d": 1, "In 5s": 1, "the rest": 26}, "states_at_the_fermi_level_per_eV_per_atom_of_its_element": {"Ac 6d": 1.23, "Ac 5f": 0.12, "Zn 3d": 0.013, "In 5s": 0.018, "In 5p": 0.38}}, "ground_state": {"method": "r²SCAN", "program": "our DFT code", "energy_above_hull_meV_per_atom": 0, "magnetic_order": "none"}, "notes_on_the_results": {"notes": ["Within 1.5 eV of the Fermi level the density of states, per eV and atom and averaged over about 0.1 eV, is highest (0.82) at −0.55 eV. It stays above half of that from −1.58 to +0.18 eV, which reaches beyond those 1.5 eV. Within 1.5 eV of the Fermi level it is lowest (0.20) at +0.75 eV."]}, "run_times": {"this_property": ["Our DFT code, r²SCAN single point with density of states (5 atoms, 9×9×9 k-mesh, 16×16×16 k-mesh for the density of states): 21 s on 16 vCPUs (Intel Xeon)."]}}